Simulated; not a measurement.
{"formula": "MgV2O6", "space_group": "Pbcn", "property": "point defect", "of": {"defect": "interstitial H"}, "method": {"name": "HSE06 supercell at one k-point, with the atoms held where r²SCAN left them after a search in PBEsol, and corrected for its size", "program": "VASP 6.6.1, with our DFT code for the band gap and the permittivities, and pydefect 0.10.1 for the correction", "known_error": "This sort of defect wasn't checked systematically, but donors' levels deeper than 0.1 eV were 0.3 eV from measured ones on average, and anion vacancies' 0.5 eV."}, "notes": ["Charges from +1 to −1 were calculated, in a supercell of 144 atoms whose images lie 11.1 Å apart. There, at one mean-value k-point, away from Γ, VASP relaxed eleven defect structures with PBEsol, and then, with r²SCAN, the best at each charge that the defect held. A relaxation stops, often at its first step in the second functional, once it is predicted to gain under 4 meV more in the first or 8 meV in the second, and that gain is counted. One that runs out of steps may have up to 50 meV left. The size correction (after Kumagai and Oba) uses a static permittivity of 17 to 29 by axis.", "Only its likeliest places were calculated, so a lower one may have been missed. Only the nearest neighbours are listed, so longer bonds may be left out.", "In such a compound of V, HSE06's gap may be too wide as well as too narrow, and the levels' depths err with it.", "The remaining notes are on the crystal's structure and ground state.", "A real form can lie above another if it is made at high pressure or temperature. DFT can also misrank two forms, as r²SCAN puts rutile above anatase, and hcp Co above bcc.", "In our tests on thirteen oxides of pentavalent V, the gap in r²SCAN was from 13% narrower than the measured one to 30% wider, and more often wider."], "caution": "Some of these results are doubtful; see the notes after them.", "structure": {"cell": {"a": 13.548, "b": 5.57, "c": 4.8}, "sites": [["Mg", "4c", 0, 0.1825, 0.25], ["V", "8d", 0.1624, 0.3154, 0.7452], ["O", "8d", 0.0837, 0.1219, 0.6022], ["O", "8d", 0.0986, 0.401, 0.0476], ["O", "8d", 0.2464, 0.3617, 0.4021]], "relaxed_in": "r²SCAN", "starting_structure": "a calculated one from the Materials Project"}, "values": {"host_band_gap_eV": 3.56, "stable_charges": [1, 0], "transition_levels": [{"charges": "+1/0", "above_valence_band_eV": 2.31, "below_conduction_band_eV": 1.26}]}, "ground_state": {"method": "r²SCAN", "program": "our DFT code", "energy_above_hull_meV_per_atom": 21, "magnetic_order": "none"}, "notes_on_the_results": {"notes": ["VASP then ran HSE06 on two of the defect's structures and on the perfect cell, with the atoms held. Those are the states that were stable in r²SCAN or might become so, and the hybrid hasn't tested any other charge. The valence-band top is the perfect cell's highest level, moved by r²SCAN's step from its k-point to the true top, and the gap of 3.6 eV is HSE06's by our DFT code.", "As the Fermi level rises through the gap, the defect's charge goes from +1 to 0. (+1/0) lies 2.31 eV above the valence-band top and 1.26 eV below the conduction-band bottom. No negative state was found to be stable in the gap.", "Counting from the valence-band top, the study from r²SCAN's energies, in the same gap, has (+1/0) at 2.61 eV.", "At a charge of +1, it has 1 O at 1.02 Å. At a charge of 0, with one unpaired electron and 82% of the atoms' spin on one V, it has 1 O at 0.99 Å.", "At a charge of 0, HSE06 leaves a force of 0.7 eV/Å, net of any in the perfect cell, on an atom, so that state might gain up to some tenths of an eV by relaxing.", "The remaining notes are on the crystal's structure and ground state.", "The crystal lies 21 meV per atom above another structure of this formula, one built by analogy with a form of NiV₂O₆, in space group C2/c.", "Another structure of this formula, a measured one (COD 1522587) in space group C2/m, lies 8 meV per atom below the crystal."]}, "run_times": {"this_property": ["Our DFT code, r²SCAN single point (36 atoms, 24 k-points): 20 s on 4 vCPUs (AMD EPYC).", "Our DFT code, HSE06 single point with band energies (36 atoms, 24 k-points, bands at 2 k-points): 2.7 min on 16 vCPUs (AMD EPYC).", "Our DFT code, r²SCAN single point with band energies (36 atoms, 64 k-points, bands at 4 k-points): 12 s on 16 vCPUs (AMD EPYC).", "Our DFT code, r²SCAN DFPT Γ-point phonons, permittivity and Born charges with their ground state (36 atoms, 40 k-points, further k-points of its own for the field's response): 2.1 min on 16 vCPUs (AMD EPYC).", "pydefect, finite-size charge corrections, 12 runs: 2 to 4 s each on 4 vCPUs, summing to 36 s.", "Its runs, timed or not, include those on the perfect crystal, and the semilocal search for the defect's structures."]}}